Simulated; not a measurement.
{"material": "Ta on 6H-SiC(0001)", "family": "contacts to silicon carbide", "design": {"semiconductor": "6H-SiC", "face": "(0001)", "contact": "Ta"}, "name": "Ta on 6H-SiC(0001)", "semiconductor": "6H-SiC", "semiconductor_face": "(0001)", "contact": "Ta", "contact_structure": "bcc", "contact_space_group": "Im-3m", "spin": "none, so any magnetic order is left out", "terminating_element": null, "segregated_element": null, "method": "Periodic cells of alternating semiconductor and contact, each with two interfaces and its own orientation of the contact, which takes the strain. The learned potential PET-MAD chose each cell's endings and arrangement. Our DFT code then relaxed all but the semiconductor's middle in r²SCAN (PAW, 480 eV). A barrier joins r²SCAN's Fermi level to the bulk's HSE06 band edges through the electrostatic potential in that middle, with spin–orbit coupling in the valence edge. It is the named face's, and the interface energy is the mean of that face's and the opposite one's. The interface energy is against the bulk semiconductor and the strained contact, whose strain energy is the learned potential's, at the chemical potentials given, which are in the middle of any range that is left free, and against the pure element for any added atoms. That with no reservoir has each cell at the potentials that favour it least, of those that the two crystals allow. A relaxation has settled once its forces are under 0.12 eV/Å and the next step promises under 0.03 eV, or once they are under 0.35 eV/Å and two steps have gained under 0.03 eV.", "check_against_measurements": {"summary": "This method failed its comparison with measurements on such contacts. Against 8 published barriers of cleanly laid or reacted contacts on bare 6H-SiC, it was 0.39 eV off (root mean square), and 0.18 eV too high on average. Seven more, on oxygen-covered 3C-SiC, were 0.71 eV too low. Over all 15, the difference between two contacts was 0.51 eV off, which is worse than the 0.41 eV of predicting none, and had the right sign in only 12 of 23 pairs that differ by 0.2 eV or more. Most compounds, and interface energies, are unchecked. The calculated gaps are 0.11 to 0.14 eV under the measured ones in Hara's thesis (Kyoto University). So these values are this method's, and aren't known to be a real contact's.", "properties": {}}, "notes": ["on this polar face the barrier is rough, as the potential's slope in the semiconductor's middle is followed in a straight line to the face", "every interface is clean and at 0 K; the search lets the outer 3 to 4 Å of each crystal mix, which for a reactive metal can take up most or all of the contact, as that may be only 11 Å thick", "the search is short and can miss the lowest arrangement, and the barriers have no image lowering or band bending", "the k-mesh is shifted to leave out the zone's centre, so states at a band's very edge aren't sampled; a negative barrier means that the Fermi level lies in the band, and its size is rough", "VASP supplied the band edges' small steps from the k-mesh to the true extrema, and the spin–orbit shift", "the search could add or remove outer atoms, so the element that meets the contact needn't be the one that usually ends this face"], "electron_barrier_eV": 0.52, "hole_barrier_eV": 2.39, "hse06_band_gap_eV": 2.91, "interface_energy_J_per_m2": 0.85, "interface_energy_with_no_reservoir_J_per_m2": 0.9, "values_are": "means over the cells", "cells_without_a_result": 0, "barrier_standard_error_eV": 0.19, "barrier_standard_error_is": "from the 0.27 eV by which such a contact's cells usually scatter", "chemical_potentials_against_the_elements_eV": {"Si": -0.36, "C": -0.36, "Ta": 0.0}, "cells": [{"contact_face": "(110)", "contact_strains_percent": [-0.9, -4.8], "area_angstrom2": 65.6, "formula": "C73Si72Ta52", "electron_barrier_eV": 0.54, "hole_barrier_eV": 2.37, "interface_energy_J_per_m2": 0.87, "rough_electron_barrier_at_the_opposite_face_eV": -0.04, "k_mesh": [6, 2, 1], "largest_force_eV_per_angstrom": 0.101, "relaxation_settled": true, "thickest_mixed_layer_angstrom": 1.3, "contact_atoms": 52, "contact_atoms_over_3.6_angstrom_from_the_semiconductors": 32, "structure_from_the_learned_potential": {"lattice_angstrom": [[0.0, 5.329, 0.0], [-12.307, 0.0, 0.0], [5.614, -1.49, 36.548]], "species": ["Ta", "Ta", "Ta", "Ta", "Ta", "Ta", "Ta", "Ta", "Ta", "Ta", "Ta", "Ta", "Ta", "Ta", "Ta", "Ta", "Ta", "C", "C", "C", "C", "C", "C", "C", "C", "Si", "Si", "Si", "Si", "Si", "Si", "Si", "Si", "C", "C", "C", "C", "C", "C", "C", "C", "Si", "Si", "Si", "Si", "Si", "Si", "Si", "Si", "C", "C", "C", "C", "C", "C", "C", "C", "Si", "Si", "Si", "Si", "Si", "Si", "Si", "Si", "C", "C", "C", "C", "C", "C", "C", "C", "Si", "Si", "Si", "Si", "Si", "Si", "Si", "Si", "C", "C", "C", "C", "C", "C", "C", "C", "Si", "Si", "Si", "Si", "Si", "Si", "Si", "Si", "C", "C", "C", "C", "C", "C", "C", "C", "Si", "Si", "Si", "Si", "Si", "Si", "Si", "Si", "C", "C", "C", "C", "C", "C", "C", "C", "Si", "Si", "Si", "Si", "Si", "Si", "Si", "Si", "C", "C", "C", "C", "C", "C", "C", "C", "Si", "Si", "Si", "Si", "Si", "Si", "Si", "Si", "C", "C", "C", "C", "C", "C", "C", "C", "Si", "Si", "Si", "Si", "Si", "Si", "Si", "Si", "Ta", "Ta", "Ta", "Ta", "Ta", "Ta", "Ta", "Ta", "C", "Ta", "Ta", "Ta", "Ta", "Ta", "Ta", "Ta", "Ta", "Ta", "Ta", "Ta", "Ta", "Ta", "Ta", "Ta", "Ta", "Ta", "Ta", "Ta", "Ta", "Ta", "Ta", "Ta", "Ta", "Ta", "Ta", "Ta"], "cartesian_positions_angstrom": [[-11.928, 1.868, -14.519], [-10.556, 4.868, -14.526], [-6.439, 3.288, -14.5], [-7.82, 0.262, -14.482], [-5.077, 0.92, -14.448], [-9.182, 2.572, -14.469], [-0.97, 4.257, -14.44], [-3.706, 3.83, -14.411], [-2.34, 1.372, -14.411], [-10.832, 2.812, -12.083], [-6.073, 5.174, -12.072], [-0.058, 0.134, -12.07], [-7.633, 2.549, -12.068], [-4.549, 2.56, -12.05], [-1.564, 2.72, -12.045], [-9.244, 0.013, -12.061], [-3.053, 5.3, -12.035], [-10.77, 0.917, -10.403], [-9.234, 3.552, -10.401], [-12.307, 3.587, -10.385], [-7.694, 0.86, -10.386], [-6.154, 3.518, -10.373], [-1.539, 0.908, -10.365], [-4.614, 0.862, -10.363], [-3.077, 3.547, -10.357], [-9.227, 1.786, -9.75], [-7.69, 4.424, -9.747], [-10.764, 4.466, -9.744], [-6.153, 1.745, -9.741], [-12.303, 1.801, -9.735], [-4.616, 4.416, -9.728], [-1.536, 4.453, -9.726], [-3.076, 1.768, -9.72], [-9.23, 1.778, -7.878], [-7.694, 4.436, -7.875], [-10.767, 4.448, -7.876], [-12.305, 1.783, -7.87], [-6.156, 1.768, -7.869], [-1.538, 4.443, -7.862], [-4.618, 4.433, -7.861], [-3.078, 1.772, -7.857], [-9.227, 0.002, -7.23], [-10.765, 2.669, -7.229], [-7.691, 2.662, -7.228], [-12.306, 0.004, -7.225], [-6.156, 5.323, -7.224], [-4.62, 2.658, -7.22], [-1.54, 2.665, -7.221], [-3.081, -0.004, -7.219], [-9.231, 0.001, -5.352], [-10.768, 2.667, -5.352], [-6.155, 5.326, -5.347], [-7.693, 2.664, -5.35], [-3.079, 5.327, -5.345], [-4.618, 2.661, -5.345], [-0.0, 0.002, -5.35], [-1.539, 2.665, -5.347], [-10.768, 4.443, -4.713], [0.0, 1.778, -4.712], [-7.693, 4.44, -4.713], [-9.23, 1.777, -4.713], [-4.617, 4.438, -4.711], [-6.156, 1.774, -4.712], [-1.538, 4.442, -4.712], [-3.078, 1.775, -4.711], [-10.768, 4.441, -2.831], [0.0, 1.776, -2.831], [-7.692, 4.441, -2.831], [-9.23, 1.776, -2.831], [-4.615, 4.441, -2.831], [-6.153, 1.776, -2.831], [-1.538, 4.441, -2.831], [-3.077, 1.776, -2.831], [0.0, 3.553, -2.204], [-1.538, 0.888, -2.204], [-9.23, 3.553, -2.204], [-10.768, 0.888, -2.204], [-6.153, 3.553, -2.204], [-7.692, 0.888, -2.204], [-3.077, 3.553, -2.204], [-4.615, 0.888, -2.204], [0.0, 3.553, -0.317], [-1.538, 0.888, -0.317], [-9.23, 3.553, -0.317], [-10.768, 0.888, -0.317], [-6.153, 3.553, -0.317], [-7.692, 0.888, -0.317], [-3.077, 3.553, -0.317], [-4.615, 0.888, -0.317], [-9.23, 0.0, 0.314], [-10.768, 2.664, 0.314], [-6.153, 5.329, 0.314], [-7.692, 2.664, 0.314], [-3.077, 5.329, 0.314], [-4.615, 2.664, 0.314], [0.0, 0.0, 0.314], [-1.538, 2.664, 0.314], [-9.23, 0.0, 2.206], [-10.768, 2.664, 2.206], [-6.153, 5.329, 2.206], [-7.692, 2.664, 2.206], [-3.077, 5.329, 2.206], [-4.615, 2.664, 2.206], [0.0, 0.0, 2.206], [-1.538, 2.664, 2.206], [0.0, 3.553, 2.831], [-1.538, 0.888, 2.831], [-9.23, 3.553, 2.831], [-10.768, 0.888, 2.831], [-6.153, 3.553, 2.831], [-7.692, 0.888, 2.831], [-3.077, 3.553, 2.831], [-4.615, 0.888, 2.831], [-0.0, 3.549, 4.73], [-1.538, 0.887, 4.729], [-9.23, 3.553, 4.727], [-10.768, 0.886, 4.73], [-6.153, 3.557, 4.723], [-7.691, 0.89, 4.725], [-3.076, 3.556, 4.726], [-4.615, 0.894, 4.724], [-10.769, 4.437, 5.346], [-0.001, 1.771, 5.349], [-7.691, 4.443, 5.34], [-9.229, 1.775, 5.342], [-4.615, 4.447, 5.337], [-6.154, 1.782, 5.337], [-1.538, 4.439, 5.346], [-3.076, 1.78, 5.342], [-4.617, 4.455, 7.237], [-6.154, 1.79, 7.238], [-7.689, 4.446, 7.242], [-3.079, 1.784, 7.244], [-9.227, 1.772, 7.246], [-10.767, 4.43, 7.252], [-1.54, 4.438, 7.253], [-12.308, 1.765, 7.259], [-4.618, 2.683, 7.849], [-6.154, 0.017, 7.852], [-3.079, 0.009, 7.856], [-7.692, 2.672, 7.856], [-9.228, 5.324, 7.86], [-10.764, 2.651, 7.863], [-1.541, 2.662, 7.87], [-12.304, 5.312, 7.874], [-4.62, 2.705, 9.753], [-6.152, 0.037, 9.759], [-3.084, 0.02, 9.763], [-7.69, 2.678, 9.765], [-9.223, 5.314, 9.766], [-10.759, 2.629, 9.775], [-1.55, 2.659, 9.783], [-12.302, 5.29, 9.792], [-12.305, 1.748, 10.359], [-3.109, 1.795, 10.37], [-6.144, 1.819, 10.364], [-7.672, 4.456, 10.365], [-4.622, 4.483, 10.368], [-10.74, 4.394, 10.38], [-9.209, 1.753, 10.376], [-1.563, 4.44, 10.382], [-1.499, 2.567, 12.361], [-12.252, 5.199, 12.367], [-7.694, 2.725, 12.397], [-3.131, 0.078, 12.424], [-9.185, 5.271, 12.42], [-10.747, 2.494, 12.438], [-6.198, 0.16, 12.42], [-4.674, 2.866, 12.449], [-0.092, 1.584, 13.617], [-1.531, 0.34, 14.807], [-8.348, 1.329, 14.777], [-7.005, 4.222, 14.778], [-9.706, 3.741, 14.821], [-2.958, 2.604, 14.839], [-5.658, 1.848, 14.835], [-4.312, 4.86, 14.881], [-0.148, 3.263, 14.924], [-10.999, 0.794, 14.982], [-9.044, 5.232, 17.237], [-7.67, 2.833, 17.234], [-6.313, 0.447, 17.23], [-11.777, 4.683, 17.325], [-10.401, 2.313, 17.288], [-2.203, 4.08, 17.252], [-0.844, 1.719, 17.29], [-4.941, 3.416, 17.24], [-3.57, 1.085, 17.254], [-9.719, 3.761, 19.711], [-8.354, 1.36, 19.691], [-6.992, 4.3, 19.666], [-0.154, 3.21, 19.695], [-11.086, 0.831, 19.715], [-2.892, 2.579, 19.66], [-1.528, 0.235, 19.674], [-5.624, 1.937, 19.652], [-4.253, 4.923, 19.647]]}, "structure_relaxed_in_r2scan": {"lattice_angstrom": [[0.0, 5.329, 0.0], [-12.307, 0.0, 0.0], [5.598, -1.475, 36.525]], "species": ["Ta", "Ta", "Ta", "Ta", "Ta", "Ta", "Ta", "Ta", "Ta", "Ta", "Ta", "Ta", "Ta", "Ta", "Ta", "Ta", "Ta", "C", "C", "C", "C", "C", "C", "C", "C", "Si", "Si", "Si", "Si", "Si", "Si", "Si", "Si", "C", "C", "C", "C", "C", "C", "C", "C", "Si", "Si", "Si", "Si", "Si", "Si", "Si", "Si", "C", "C", "C", "C", "C", "C", "C", "C", "Si", "Si", "Si", "Si", "Si", "Si", "Si", "Si", "C", "C", "C", "C", "C", "C", "C", "C", "Si", "Si", "Si", "Si", "Si", "Si", "Si", "Si", "C", "C", "C", "C", "C", "C", "C", "C", "Si", "Si", "Si", "Si", "Si", "Si", "Si", "Si", "C", "C", "C", "C", "C", "C", "C", "C", "Si", "Si", "Si", "Si", "Si", "Si", "Si", "Si", "C", "C", "C", "C", "C", "C", "C", "C", "Si", "Si", "Si", "Si", "Si", "Si", "Si", "Si", "C", "C", "C", "C", "C", "C", "C", "C", "Si", "Si", "Si", "Si", "Si", "Si", "Si", "Si", "C", "C", "C", "C", "C", "C", "C", "C", "Si", "Si", "Si", "Si", "Si", "Si", "Si", "Si", "Ta", "Ta", "Ta", "Ta", "Ta", "Ta", "Ta", "Ta", "C", "Ta", "Ta", "Ta", "Ta", "Ta", "Ta", "Ta", "Ta", "Ta", "Ta", "Ta", "Ta", "Ta", "Ta", "Ta", "Ta", "Ta", "Ta", "Ta", "Ta", "Ta", "Ta", "Ta", "Ta", "Ta", "Ta", "Ta"], "cartesian_positions_angstrom": [[-11.959, 1.879, -14.464], [-10.591, 4.884, -14.461], [-6.447, 3.31, -14.498], [-7.828, 0.26, -14.447], [-5.104, 0.962, -14.433], [-9.208, 2.569, -14.408], [-0.998, 4.257, -14.406], [-3.728, 3.858, -14.39], [-2.369, 1.379, -14.382], [-10.803, 2.759, -12.036], [-6.092, 5.219, -12.037], [-0.05, 0.086, -12.034], [-7.65, 2.601, -12.041], [-4.566, 2.587, -12.016], [-1.582, 2.709, -12.015], [-9.229, 0.017, -12.028], [-3.077, 5.312, -12.006], [-10.766, 0.91, -10.407], [-9.232, 3.551, -10.398], [-12.301, 3.582, -10.402], [-7.694, 0.87, -10.394], [-6.156, 3.527, -10.39], [-1.532, 0.907, -10.389], [-4.616, 0.873, -10.378], [-3.074, 3.552, -10.374], [-9.221, 1.783, -9.758], [-7.686, 4.429, -9.761], [-10.758, 4.462, -9.756], [-6.152, 1.756, -9.758], [-12.296, 1.798, -9.754], [-4.615, 4.423, -9.755], [-1.531, 4.45, -9.75], [-3.074, 1.77, -9.746], [-9.229, 1.777, -7.873], [-7.691, 4.437, -7.874], [-10.766, 4.447, -7.873], [-12.303, 1.782, -7.873], [-6.154, 1.77, -7.873], [-1.535, 4.443, -7.871], [-4.616, 4.434, -7.87], [-3.075, 1.773, -7.867], [-9.226, 0.001, -7.238], [-10.764, 2.669, -7.238], [-7.69, 2.662, -7.238], [-12.304, 0.004, -7.237], [-6.153, 5.324, -7.237], [-4.617, 2.66, -7.236], [-1.537, 2.665, -7.237], [-3.078, -0.003, -7.236], [-9.228, 0.0, -5.348], [-10.767, 2.666, -5.348], [-6.153, 5.327, -5.347], [-7.69, 2.664, -5.348], [-3.076, 5.327, -5.347], [-4.615, 2.662, -5.347], [0.001, 0.002, -5.348], [-1.538, 2.664, -5.348], [-10.767, 4.442, -4.716], [0.002, 1.778, -4.716], [-7.691, 4.44, -4.716], [-9.228, 1.776, -4.716], [-4.615, 4.439, -4.716], [-6.153, 1.774, -4.716], [-1.538, 4.441, -4.716], [-3.077, 1.775, -4.716], [-10.768, 4.441, -2.831], [0.0, 1.776, -2.831], [-7.692, 4.441, -2.831], [-9.23, 1.776, -2.831], [-4.615, 4.441, -2.831], [-6.153, 1.776, -2.831], [-1.538, 4.441, -2.831], [-3.077, 1.776, -2.831], [0.0, 3.553, -2.204], [-1.538, 0.888, -2.204], [-9.23, 3.553, -2.204], [-10.768, 0.888, -2.204], [-6.153, 3.553, -2.204], [-7.692, 0.888, -2.204], [-3.077, 3.553, -2.204], [-4.615, 0.888, -2.204], [0.0, 3.553, -0.317], [-1.538, 0.888, -0.317], [-9.23, 3.553, -0.317], [-10.768, 0.888, -0.317], [-6.153, 3.553, -0.317], [-7.692, 0.888, -0.317], [-3.077, 3.553, -0.317], [-4.615, 0.888, -0.317], [-9.23, 0.0, 0.314], [-10.768, 2.664, 0.314], [-6.153, 5.329, 0.314], [-7.692, 2.664, 0.314], [-3.077, 5.329, 0.314], [-4.615, 2.664, 0.314], [0.0, 0.0, 0.314], [-1.538, 2.664, 0.314], [-9.23, 0.0, 2.206], [-10.768, 2.664, 2.206], [-6.153, 5.329, 2.206], [-7.692, 2.664, 2.206], [-3.077, 5.329, 2.206], [-4.615, 2.664, 2.206], [0.0, 0.0, 2.206], [-1.538, 2.664, 2.206], [0.0, 3.553, 2.831], [-1.538, 0.888, 2.831], [-9.23, 3.553, 2.831], [-10.768, 0.888, 2.831], [-6.153, 3.553, 2.831], [-7.692, 0.888, 2.831], [-3.077, 3.553, 2.831], [-4.615, 0.888, 2.831], [0.004, 3.546, 4.721], [-1.536, 0.883, 4.719], [-9.226, 3.548, 4.718], [-10.764, 0.884, 4.72], [-6.15, 3.551, 4.714], [-7.688, 0.884, 4.715], [-3.074, 3.551, 4.717], [-4.612, 0.888, 4.714], [-10.763, 4.434, 5.346], [0.003, 1.768, 5.349], [-7.686, 4.437, 5.345], [-9.223, 1.771, 5.345], [-4.612, 4.441, 5.341], [-6.151, 1.775, 5.342], [-1.534, 4.435, 5.348], [-3.074, 1.774, 5.344], [-4.611, 4.442, 7.224], [-6.15, 1.777, 7.226], [-7.683, 4.437, 7.234], [-3.073, 1.771, 7.232], [-9.217, 1.766, 7.234], [-10.758, 4.426, 7.236], [-1.532, 4.429, 7.24], [-12.302, 1.759, 7.243], [-4.613, 2.668, 7.852], [-6.145, 0.005, 7.86], [-3.074, -0.006, 7.861], [-7.683, 2.663, 7.869], [-9.22, 5.318, 7.865], [-10.756, 2.645, 7.858], [-1.536, 2.65, 7.871], [-12.296, 5.305, 7.872], [-4.615, 2.68, 9.729], [-6.14, 0.017, 9.743], [-3.075, -0.005, 9.75], [-7.679, 2.669, 9.763], [-9.215, 5.313, 9.756], [-10.748, 2.626, 9.74], [-1.536, 2.64, 9.762], [-12.283, 5.282, 9.769], [-12.284, 1.738, 10.385], [-3.104, 1.774, 10.389], [-6.132, 1.795, 10.396], [-7.664, 4.454, 10.396], [-4.62, 4.449, 10.406], [-10.729, 4.383, 10.4], [-9.211, 1.755, 10.405], [-1.543, 4.424, 10.39], [-1.498, 2.556, 12.374], [-12.243, 5.194, 12.408], [-7.681, 2.728, 12.426], [-3.09, 0.044, 12.423], [-9.18, 5.28, 12.45], [-10.733, 2.503, 12.502], [-6.171, 0.132, 12.477], [-4.642, 2.806, 12.497], [-0.098, 1.6, 13.625], [-1.563, 0.396, 14.797], [-8.389, 1.376, 14.798], [-7.078, 4.281, 14.803], [-9.753, 3.777, 14.826], [-2.998, 2.698, 14.81], [-5.725, 1.923, 14.883], [-4.373, 4.959, 14.834], [-0.18, 3.301, 14.912], [-11.016, 0.839, 15.03], [-9.1, 5.268, 17.254], [-7.707, 2.875, 17.268], [-6.355, 0.491, 17.264], [-11.823, 4.724, 17.337], [-10.43, 2.355, 17.327], [-2.255, 4.143, 17.261], [-0.889, 1.782, 17.289], [-4.98, 3.459, 17.265], [-3.625, 1.129, 17.264], [-9.746, 3.785, 19.713], [-8.382, 1.388, 19.723], [-7.019, 4.33, 19.698], [-0.198, 3.263, 19.688], [-11.116, 0.866, 19.716], [-2.939, 2.628, 19.645], [-1.58, 0.307, 19.65], [-5.658, 1.959, 19.668], [-4.293, 4.94, 19.652]]}}, {"contact_face": "(110)", "contact_strains_percent": [-0.2, -6.9], "area_angstrom2": 57.4, "formula": "C64Si63Ta46", "electron_barrier_eV": 0.5, "hole_barrier_eV": 2.41, "interface_energy_J_per_m2": 0.84, "rough_electron_barrier_at_the_opposite_face_eV": -0.05, "k_mesh": [6, 4, 1], "largest_force_eV_per_angstrom": 0.095, "relaxation_settled": true, "thickest_mixed_layer_angstrom": 1.2, "contact_atoms": 46, "contact_atoms_over_3.6_angstrom_from_the_semiconductors": 28, "structure_from_the_learned_potential": {"lattice_angstrom": [[0.0, 5.329, 0.0], [-10.768, -2.664, 0.0], [-1.19, -0.815, 36.602]], "species": ["Ta", "Ta", "Ta", "Ta", "Ta", "Ta", "Ta", "Ta", "Ta", "Ta", "Ta", "Ta", "Ta", "Ta", "Ta", "C", "C", "C", "C", "C", "C", "C", "Si", "Si", "Si", "Si", "Si", "Si", "Si", "C", "C", "C", "C", "C", "C", "C", "Si", "Si", "Si", "Si", "Si", "Si", "Si", "C", "C", "C", "C", "C", "C", "C", "Si", "Si", "Si", "Si", "Si", "Si", "Si", "C", "C", "C", "C", "C", "C", "C", "Si", "Si", "Si", "Si", "Si", "Si", "Si", "C", "C", "C", "C", "C", "C", "C", "Si", "Si", "Si", "Si", "Si", "Si", "Si", "C", "C", "C", "C", "C", "C", "C", "Si", "Si", "Si", "Si", "Si", "Si", "Si", "C", "C", "C", "C", "C", "C", "C", "Si", "Si", "Si", "Si", "Si", "Si", "Si", "C", "C", "C", "C", "C", "C", "C", "Si", "Si", "Si", "Si", "Si", "Si", "Si", "C", "C", "C", "C", "C", "C", "C", "Si", "Si", "Si", "Si", "Si", "Si", "Si", "Ta", "Ta", "Ta", "Ta", "Ta", "Ta", "Ta", "C", "Ta", "Ta", "Ta", "Ta", "Ta", "Ta", "Ta", "Ta", "Ta", "Ta", "Ta", "Ta", "Ta", "Ta", "Ta", "Ta", "Ta", "Ta", "Ta", "Ta", "Ta", "Ta", "Ta", "Ta"], "cartesian_positions_angstrom": [[-4.321, -0.626, -14.541], [-0.262, 3.226, -14.527], [-9.689, -1.77, -14.471], [-5.65, 1.702, -14.462], [-2.954, 2.44, -14.493], [-1.622, 0.167, -14.498], [-8.344, 1.178, -14.418], [-6.998, -1.242, -14.411], [-4.662, 2.819, -12.072], [-10.698, 2.51, -12.077], [-3.122, 0.078, -12.074], [-6.184, 0.085, -12.052], [-1.493, 2.576, -12.066], [-9.174, -0.103, -12.056], [-7.677, 2.652, -12.037], [-3.077, 3.563, -10.4], [-4.613, 0.914, -10.39], [-1.543, 0.868, -10.389], [-6.151, 3.574, -10.373], [-10.772, 0.86, -10.374], [-9.232, -1.796, -10.366], [-7.693, 0.888, -10.362], [-1.538, 4.434, -9.746], [-3.071, 1.79, -9.744], [-10.771, -0.913, -9.742], [-4.608, -0.868, -9.734], [-9.233, 1.758, -9.731], [-6.148, 1.788, -9.729], [-7.691, -0.891, -9.724], [-1.54, 4.438, -7.874], [-3.076, 1.778, -7.875], [-0.003, 1.771, -7.87], [-4.614, -0.885, -7.87], [-6.153, 1.778, -7.865], [-9.232, 1.772, -7.864], [-7.693, -0.89, -7.861], [-1.538, 2.664, -7.228], [-3.074, 0.001, -7.228], [-4.613, 2.665, -7.226], [-0.003, -0.004, -7.225], [-6.154, 0.0, -7.223], [-9.235, -0.004, -7.223], [-7.695, 2.662, -7.222], [-9.232, -0.001, -5.347], [-6.154, 0.0, -5.349], [-7.693, 2.664, -5.347], [-3.077, 0.001, -5.352], [-4.615, 2.665, -5.35], [-0.002, -0.001, -5.349], [-1.54, 2.664, -5.351], [-0.002, 1.775, -4.712], [-7.693, -0.888, -4.712], [-9.232, 1.776, -4.712], [-4.615, -0.887, -4.713], [-6.154, 1.777, -4.712], [-1.539, 4.44, -4.712], [-3.076, 1.777, -4.713], [0.0, 1.776, -2.831], [-7.692, -0.888, -2.831], [-9.23, 1.776, -2.831], [-4.615, -0.888, -2.831], [-6.153, 1.776, -2.831], [-1.538, 4.441, -2.831], [-3.077, 1.776, -2.831], [-1.538, 0.888, -2.204], [-9.23, -1.776, -2.204], [0.0, 3.553, -2.204], [-6.153, 3.553, -2.204], [-7.692, 0.888, -2.204], [-3.077, 3.553, -2.204], [-4.615, 0.888, -2.204], [-1.538, 0.888, -0.317], [-9.23, -1.776, -0.317], [0.0, 3.553, -0.317], [-6.153, 3.553, -0.317], [-7.692, 0.888, -0.317], [-3.077, 3.553, -0.317], [-4.615, 0.888, -0.317], [-9.23, 0.0, 0.314], [-6.153, 0.0, 0.314], [-7.692, 2.664, 0.314], [-3.077, 0.0, 0.314], [-4.615, 2.664, 0.314], [0.0, 0.0, 0.314], [-1.538, 2.664, 0.314], [-9.23, 0.0, 2.206], [-6.153, 0.0, 2.206], [-7.692, 2.664, 2.206], [-3.077, 0.0, 2.206], [-4.615, 2.664, 2.206], [0.0, 0.0, 2.206], [-1.538, 2.664, 2.206], [-1.538, 0.888, 2.831], [-9.23, -1.776, 2.831], [0.0, 3.553, 2.831], [-6.153, 3.553, 2.831], [-7.692, 0.888, 2.831], [-3.077, 3.553, 2.831], [-4.615, 0.888, 2.831], [-1.538, 0.887, 4.727], [-9.23, -1.773, 4.726], [0.001, 3.554, 4.726], [-6.155, 3.554, 4.728], [-7.692, 0.892, 4.727], [-3.077, 3.551, 4.728], [-4.616, 0.888, 4.729], [-0.0, 1.778, 5.339], [-7.692, -0.884, 5.342], [-9.23, 1.78, 5.34], [-4.616, -0.889, 5.343], [-6.154, 1.778, 5.344], [-1.539, 4.439, 5.341], [-3.076, 1.774, 5.342], [-10.768, -0.884, 7.242], [-9.23, 1.787, 7.245], [-1.537, 4.437, 7.245], [-4.616, -0.892, 7.247], [-3.075, 1.769, 7.247], [-7.691, -0.88, 7.249], [-6.155, 1.779, 7.252], [-9.234, 0.012, 7.851], [-0.004, 5.334, 7.855], [-3.076, -0.011, 7.86], [-4.61, 2.66, 7.86], [-7.693, 2.676, 7.864], [-1.539, 2.659, 7.86], [-6.149, 0.003, 7.866], [-9.24, 0.029, 9.76], [-0.006, 0.005, 9.763], [-3.074, -0.031, 9.767], [-4.608, 2.647, 9.767], [-1.539, 2.642, 9.769], [-6.143, 0.009, 9.778], [-7.696, 2.697, 9.781], [-7.706, -0.836, 10.358], [-9.24, 1.804, 10.363], [-6.153, 1.8, 10.369], [-10.758, -0.887, 10.372], [-1.529, 4.413, 10.371], [-3.071, 1.734, 10.376], [-4.608, -0.916, 10.379], [-6.181, 0.052, 12.355], [-7.77, 2.791, 12.366], [-4.547, 2.54, 12.411], [-1.529, 2.566, 12.404], [-0.052, 0.037, 12.414], [-3.045, -0.188, 12.42], [-9.272, 0.148, 12.447], [-7.583, 1.064, 13.57], [-6.186, 2.397, 14.793], [-0.795, 3.89, 14.772], [-10.228, -1.147, 14.816], [-2.121, 0.935, 14.81], [-4.775, 0.166, 14.841], [-7.541, -0.58, 14.928], [-3.442, 3.241, 14.874], [-8.958, 1.826, 14.986], [-8.196, 3.295, 17.345], [-6.848, 0.968, 17.312], [-0.121, 5.325, 17.255], [-9.548, 0.295, 17.308], [-2.818, 4.684, 17.242], [-1.474, 2.348, 17.247], [-5.511, 3.97, 17.273], [-4.164, 1.663, 17.257], [-8.874, 1.81, 19.75], [-7.52, -0.539, 19.745], [-0.794, 3.846, 19.696], [-10.22, -1.163, 19.733], [-3.479, 3.151, 19.67], [-2.139, 0.838, 19.672], [-6.173, 2.45, 19.717], [-4.819, 0.138, 19.684]]}, "structure_relaxed_in_r2scan": {"lattice_angstrom": [[0.0, 5.329, 0.0], [-10.768, -2.664, 0.0], [-1.14, -0.831, 36.608]], "species": ["Ta", "Ta", "Ta", "Ta", "Ta", "Ta", "Ta", "Ta", "Ta", "Ta", "Ta", "Ta", "Ta", "Ta", "Ta", "C", "C", "C", "C", "C", "C", "C", "Si", "Si", "Si", "Si", "Si", "Si", "Si", "C", "C", "C", "C", "C", "C", "C", "Si", "Si", "Si", "Si", "Si", "Si", "Si", "C", "C", "C", "C", "C", "C", "C", "Si", "Si", "Si", "Si", "Si", "Si", "Si", "C", "C", "C", "C", "C", "C", "C", "Si", "Si", "Si", "Si", "Si", "Si", "Si", "C", "C", "C", "C", "C", "C", "C", "Si", "Si", "Si", "Si", "Si", "Si", "Si", "C", "C", "C", "C", "C", "C", "C", "Si", "Si", "Si", "Si", "Si", "Si", "Si", "C", "C", "C", "C", "C", "C", "C", "Si", "Si", "Si", "Si", "Si", "Si", "Si", "C", "C", "C", "C", "C", "C", "C", "Si", "Si", "Si", "Si", "Si", "Si", "Si", "C", "C", "C", "C", "C", "C", "C", "Si", "Si", "Si", "Si", "Si", "Si", "Si", "Ta", "Ta", "Ta", "Ta", "Ta", "Ta", "Ta", "C", "Ta", "Ta", "Ta", "Ta", "Ta", "Ta", "Ta", "Ta", "Ta", "Ta", "Ta", "Ta", "Ta", "Ta", "Ta", "Ta", "Ta", "Ta", "Ta", "Ta", "Ta", "Ta", "Ta", "Ta"], "cartesian_positions_angstrom": [[-4.363, -0.604, -14.487], [-0.25, 3.214, -14.518], [-9.701, -1.759, -14.461], [-5.677, 1.711, -14.432], [-2.98, 2.461, -14.427], [-1.636, 0.138, -14.433], [-8.354, 1.187, -14.395], [-7.025, -1.24, -14.388], [-4.644, 2.756, -12.03], [-10.73, 2.568, -12.03], [-3.095, 0.05, -12.029], [-6.19, 0.052, -12.022], [-1.503, 2.618, -12.034], [-9.198, -0.076, -12.015], [-7.699, 2.651, -12.01], [-3.074, 3.556, -10.394], [-4.607, 0.906, -10.399], [-1.54, 0.872, -10.388], [-6.143, 3.57, -10.394], [-10.77, 0.868, -10.39], [-9.228, -1.788, -10.383], [-7.684, 0.891, -10.383], [-1.533, 4.433, -9.756], [-3.065, 1.785, -9.752], [-10.767, -0.904, -9.76], [-4.601, -0.873, -9.75], [-9.228, 1.763, -9.76], [-6.141, 1.785, -9.751], [-7.685, -0.891, -9.752], [-1.537, 4.438, -7.871], [-3.075, 1.777, -7.868], [0.0, 1.772, -7.874], [-4.612, -0.885, -7.868], [-6.149, 1.779, -7.871], [-9.229, 1.772, -7.874], [-7.689, -0.889, -7.872], [-1.536, 2.663, -7.235], [-3.073, 0.001, -7.234], [-4.611, 2.666, -7.234], [0.001, -0.003, -7.238], [-6.151, 0.001, -7.236], [-9.23, -0.003, -7.238], [-7.692, 2.663, -7.238], [-9.229, -0.001, -5.348], [-6.153, 0.0, -5.346], [-7.691, 2.664, -5.348], [-3.075, 0.0, -5.345], [-4.614, 2.665, -5.345], [0.001, -0.001, -5.347], [-1.537, 2.664, -5.346], [0.001, 1.775, -4.716], [-7.692, -0.889, -4.716], [-9.23, 1.775, -4.716], [-4.614, -0.888, -4.716], [-6.153, 1.777, -4.716], [-1.537, 4.44, -4.716], [-3.075, 1.776, -4.716], [0.0, 1.776, -2.831], [-7.692, -0.888, -2.831], [-9.23, 1.776, -2.831], [-4.615, -0.888, -2.831], [-6.153, 1.776, -2.831], [-1.538, 4.441, -2.831], [-3.077, 1.776, -2.831], [-1.538, 0.888, -2.204], [-9.23, -1.776, -2.204], [0.0, 3.553, -2.204], [-6.153, 3.553, -2.204], [-7.692, 0.888, -2.204], [-3.077, 3.553, -2.204], [-4.615, 0.888, -2.204], [-1.538, 0.888, -0.317], [-9.23, -1.776, -0.317], [0.0, 3.553, -0.317], [-6.153, 3.553, -0.317], [-7.692, 0.888, -0.317], [-3.077, 3.553, -0.317], [-4.615, 0.888, -0.317], [-9.23, 0.0, 0.314], [-6.153, 0.0, 0.314], [-7.692, 2.664, 0.314], [-3.077, 0.0, 0.314], [-4.615, 2.664, 0.314], [0.0, 0.0, 0.314], [-1.538, 2.664, 0.314], [-9.23, 0.0, 2.206], [-6.153, 0.0, 2.206], [-7.692, 2.664, 2.206], [-3.077, 0.0, 2.206], [-4.615, 2.664, 2.206], [0.0, 0.0, 2.206], [-1.538, 2.664, 2.206], [-1.538, 0.888, 2.831], [-9.23, -1.776, 2.831], [0.0, 3.553, 2.831], [-6.153, 3.553, 2.831], [-7.692, 0.888, 2.831], [-3.077, 3.553, 2.831], [-4.615, 0.888, 2.831], [-1.543, 0.89, 4.717], [-9.234, -1.771, 4.716], [-0.003, 3.556, 4.717], [-6.158, 3.556, 4.717], [-7.696, 0.893, 4.717], [-3.081, 3.555, 4.718], [-4.62, 0.891, 4.719], [-0.006, 1.779, 5.343], [-7.696, -0.883, 5.344], [-9.234, 1.784, 5.343], [-4.621, -0.885, 5.345], [-6.16, 1.781, 5.347], [-1.542, 4.442, 5.345], [-3.081, 1.779, 5.345], [-10.776, -0.884, 7.23], [-9.237, 1.79, 7.23], [-1.543, 4.44, 7.234], [-4.623, -0.886, 7.233], [-3.082, 1.777, 7.234], [-7.698, -0.875, 7.233], [-6.166, 1.785, 7.238], [-9.242, 0.015, 7.85], [-0.01, 5.336, 7.863], [-3.082, -0.002, 7.859], [-4.622, 2.665, 7.86], [-7.704, 2.683, 7.869], [-1.545, 2.664, 7.87], [-6.158, 0.008, 7.867], [-9.251, 0.032, 9.729], [-0.017, 0.01, 9.752], [-3.081, -0.013, 9.74], [-4.622, 2.66, 9.745], [-1.547, 2.655, 9.76], [-6.158, 0.018, 9.755], [-7.717, 2.704, 9.767], [-7.724, -0.825, 10.381], [-9.257, 1.798, 10.393], [-6.171, 1.81, 10.383], [-10.764, -0.88, 10.402], [-1.547, 4.43, 10.399], [-3.088, 1.748, 10.403], [-4.611, -0.9, 10.391], [-6.171, 0.086, 12.365], [-7.764, 2.815, 12.403], [-4.603, 2.616, 12.415], [-1.538, 2.559, 12.422], [-0.033, 0.022, 12.448], [-3.067, -0.158, 12.452], [-9.272, 0.132, 12.502], [-7.573, 1.065, 13.589], [-6.14, 2.326, 14.794], [-0.759, 3.852, 14.791], [-10.18, -1.162, 14.82], [-2.055, 0.876, 14.831], [-4.721, 0.062, 14.828], [-7.492, -0.62, 14.913], [-3.375, 3.16, 14.836], [-8.949, 1.797, 15.021], [-8.154, 3.261, 17.352], [-6.817, 0.914, 17.332], [-0.081, 5.31, 17.268], [-9.514, 0.268, 17.337], [-2.794, 4.664, 17.263], [-1.449, 2.327, 17.268], [-5.471, 3.925, 17.306], [-4.129, 1.635, 17.288], [-8.839, 1.792, 19.787], [-7.474, -0.561, 19.782], [-0.766, 3.848, 19.717], [-10.19, -1.166, 19.762], [-3.448, 3.13, 19.712], [-2.104, 0.837, 19.688], [-6.129, 2.411, 19.748], [-4.779, 0.105, 19.714]]}}], "run_times": ["structure search with the learned potential PET-MAD, 4 runs (64 to 197 atoms): 520 to 903 s each on 16 vCPUs (AMD EPYC).", "r²SCAN relaxation in our DFT code, 2 runs (173 to 197 atoms): 199 to 236 s each on 16 vCPUs (AMD EPYC).", "r²SCAN single point in our DFT code (197 atoms): 691 s on 16 vCPUs (AMD EPYC).", "r²SCAN single point in our DFT code (173 atoms): 214 s on 16 vCPUs (AMD EPYC)."]}